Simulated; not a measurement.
{"formula": "MnAlF5", "space_group": "C2/c", "property": "phonon spectrum", "method": {"name": "harmonic phonons by finite displacements in r²SCAN+U", "program": "The DFT code for the forces and phonopy 4.13 for the interpolation, with our own scripts for the force constants and sums", "known_error": "In our tests of r²SCAN on magnetic insulators, mostly with a U, the highest optical frequency at Γ, without any longitudinal shift, was typically 1% from the measured one and at worst 35% (17 crystals), and the entropy, which lacks the spins' part, up to 22% too low (4)."}, "notes": ["The force constants are from frozen waves at 6 distinct wavevectors, on a superlattice that is at least 10 Å across.", "The LO–TO splitting is from Born charges and ε∞ found by perturbation theory with PBEsol+U, on the crystal as relaxed in PBEsol+U, with a U of 3.9 eV on Mn, so the longitudinal modes and the highest frequency are less sure than the rest.", "The optical frequencies at Γ are without the shift of the longitudinal modes.", "The sums over the modes are given whether or not the crystal survives to each temperature, and leave out anharmonicity, thermal expansion and the spins' part.", "An instability between the calculated wavevectors could be missed, as could a weak one to a uniform strain.", "The Debye temperature is that of a Debye spectrum with the same mean frequency, and can lie far from the usual one, which rests on the sound waves.", "The dispersion's lines are in the reciprocal axes of the conventional cell, and run from Γ up to the wave that doubles the primitive cell. A point with * is interpolated, which is least sure for the lowest branches, and can make a real mode imaginary. At ζ = 0 the longitudinal modes have their shift for that direction.", "Wavevectors q are in the reciprocal axes of the conventional cell.", "The remaining notes are on the crystal's structure and ground state.", "In our tests on five chlorides and bromides, the gap in r²SCAN with a U was up to 1.5 eV too narrow. We have tested no fluoride, whose gap may be several eV too narrow.", "r²SCAN+U can choose the wrong magnetic order, or give one to a crystal that really has none."], "caution": "Some of these results are doubtful; see the notes after them.", "structure": {"cell": {"a": 8.4, "b": 6.174, "c": 7.171, "beta": 115.35}, "sites": [["Mn", "4e", 0, 0.4671, 0.25], ["Al", "4a", 0, 0, 0], ["F", "4e", 0, 0.0544, 0.25], ["F", "8f", 0.015, 0.2905, 0.9776], ["F", "8f", 0.2327, 0.0234, 0.6198]], "relaxed_in": "r²SCAN+U (U = 1.7 eV on Mn)", "starting_structure": "a calculated one from the Open Quantum Materials Database"}, "values": {"has_imaginary_modes": null, "highest_frequency_cm-1": 786, "optical_frequencies_at_gamma_cm-1": [38, 60, 75, 97, 128, 141, 155, 162, 168, 207, 208, 221, 228, 231, 231, 242, 259, 262, 297, 300, 314, 319, 333, 349, 367, 375, 413, 440, 441, 453, 496, 556, 563, 572, 605, 624, 653, 658, 672], "highest_longitudinal_frequency_at_gamma_cm-1": 786, "frequencies_at_zone_boundary_cm-1": {"q = (1/2, 1/2, 0)": [17, 84, 96, 104, 109, 112, 119, 135, 136, 148, 183, 187, 188, 194, 200, 214, 230, 232, 238, 238, 268, 276, 298, 323, 324, 334, 352, 389, 400, 406, 424, 436, 438, 511, 565, 593, 601, 616, 627, 649, 651, 744], "q = (1, 0, 0)": [59, 68, 71, 72, 108, 108, 125, 137, 142, 158, 161, 172, 201, 203, 218, 220, 230, 231, 236, 250, 259, 286, 292, 299, 320, 332, 355, 367, 384, 421, 453, 487, 497, 522, 557, 567, 576, 609, 625, 657, 667, 671], "q = (0, 0, 1/2)": [64, 64, 87, 87, 96, 96, 121, 121, 140, 140, 160, 160, 169, 169, 207, 207, 246, 246, 286, 286, 300, 300, 308, 308, 312, 312, 378, 378, 416, 416, 453, 453, 465, 465, 554, 554, 565, 565, 662, 662, 707, 707], "q = (1/2, 1/2, 1/2)": [69, 86, 94, 105, 105, 110, 140, 146, 154, 161, 166, 169, 174, 182, 198, 201, 234, 234, 242, 244, 292, 297, 298, 311, 312, 315, 388, 403, 413, 430, 431, 438, 447, 463, 531, 539, 608, 614, 667, 671, 684, 696], "q = (1, 0, 1/2)": [92, 92, 96, 96, 107, 107, 125, 125, 157, 157, 175, 175, 186, 186, 201, 201, 227, 227, 259, 259, 290, 290, 294, 294, 303, 303, 388, 388, 442, 442, 451, 451, 488, 488, 534, 534, 573, 573, 660, 660, 689, 689]}, "dispersion_cm-1": {"(ζ, 0, 0)": {"ζ = 0": [0, 0, 0, 38, 60, 75, 97, 128, 141, 155, 162, 168, 207, 208, 221, 228, 231, 233, 242, 262, 297, 299, 312, 316, 319, 333, 349, 368, 375, 413, 440, 443, 453, 496, 557, 563, 572, 605, 624, 658, 672, 786], "ζ = 1/2*": [42, 48, 51, 87, 89, 90, 121, 135, 141, 159, 163, 175, 184, 200, 221, 224, 231, 232, 238, 261, 263, 290, 300, 304, 317, 331, 352, 368, 410, 428, 436, 453, 479, 495, 558, 574, 582, 611, 625, 652, 652, 746], "ζ = 1": [59, 68, 71, 72, 108, 108, 125, 137, 142, 158, 161, 172, 201, 203, 218, 220, 230, 231, 236, 250, 259, 286, 292, 299, 320, 332, 355, 367, 384, 421, 453, 487, 497, 522, 557, 567, 576, 609, 625, 657, 667, 671]}, "(0, ζ, 0)": {"ζ = 0": [0, 0, 0, 38, 60, 75, 97, 128, 141, 162, 168, 204, 208, 221, 226, 231, 231, 242, 257, 259, 262, 297, 299, 314, 319, 333, 349, 367, 375, 416, 440, 441, 453, 496, 556, 565, 605, 624, 653, 658, 663, 704], "ζ = 1/2*": [53, 70, 88, 92, 104, 105, 113, 130, 151, 154, 183, 187, 189, 202, 206, 213, 227, 233, 234, 256, 266, 269, 305, 311, 325, 331, 354, 378, 390, 407, 416, 448, 466, 497, 565, 592, 596, 627, 654, 661, 664, 687], "ζ = 1": [59, 68, 71, 72, 108, 108, 125, 137, 142, 158, 161, 172, 201, 203, 218, 220, 230, 231, 236, 250, 259, 286, 292, 299, 320, 332, 355, 367, 384, 421, 453, 487, 497, 522, 557, 567, 576, 609, 625, 657, 667, 671]}, "(0, 0, ζ)": {"ζ = 0": [0, 0, 0, 38, 60, 75, 97, 141, 155, 160, 162, 168, 207, 208, 221, 228, 231, 232, 243, 262, 266, 297, 299, 319, 333, 342, 349, 375, 413, 431, 440, 443, 453, 496, 562, 563, 572, 605, 642, 658, 672, 724], "ζ = 1/4*": [41, 51, 56, 71, 76, 88, 106, 125, 147, 151, 157, 179, 185, 188, 204, 221, 240, 241, 262, 275, 280, 297, 303, 316, 324, 329, 361, 383, 409, 431, 440, 447, 455, 492, 549, 563, 567, 585, 653, 662, 686, 720], "ζ = 1/2": [64, 64, 87, 87, 96, 96, 121, 121, 140, 140, 160, 160, 169, 169, 207, 207, 246, 246, 286, 286, 300, 300, 308, 308, 312, 312, 378, 378, 416, 416, 453, 453, 465, 465, 554, 554, 565, 565, 662, 662, 707, 707]}}, "density_of_states": {"bin_width_cm-1": 40, "percent_of_modes": [0, 5, 10, 9, 10, 9, 7, 9, 4, 4, 7, 5, 2, 3, 5, 2, 6, 2, 1, 0]}, "mean_frequency_cm-1": 319, "mean_frequency_by_element_cm-1": {"Mn": 193, "Al": 467, "F": 315}, "debye_temperature_of_the_mean_frequency_K": 612, "widest_gap_cm-1": 0, "zero_point_energy_meV_per_atom": 59.3, "vibrational_free_energy_meV_per_atom": {"50 K": 59, "100 K": 57, "200 K": 46, "298 K": 27, "600 K": -68, "1000 K": -250}, "vibrational_entropy_J_per_K_mol_atoms": {"50 K": 1.7, "100 K": 5.9, "200 K": 14.8, "298 K": 22.1, "600 K": 37.4, "1000 K": 49.7}, "isochoric_heat_capacity_J_per_K_mol_atoms": {"50 K": 3.6, "100 K": 9.1, "200 K": 16.4, "298 K": 20.0, "600 K": 23.4, "1000 K": 24.4}, "isochoric_specific_heat_at_298_K_J_per_g_K": 0.79, "mean_on_site_force_constant_N_per_m": {"Mn": 155, "Al": 398, "F": 148}, "rms_displacement_along_one_axis_at_298_K_Å": null, "rms_displacement_along_one_axis_at_0_K_Å": null, "rms_displacement_by_axis_at_298_K_Å": null}, "ground_state": {"method": "r²SCAN+U", "program": "dft", "energy_above_hull_meV_per_atom": 13, "magnetic_order": "antiferromagnetic"}, "notes_on_the_results": {"notes": ["The zone's boundary is listed only where a wave doubles the cell. The softest mode there has 100% of its kinetic energy on F. F moves furthest.", "The spectrum has no gap wider than 6 cm⁻¹.", "A mode at Γ or on the zone's boundary is too soft, beside the calculation's noise, to be sure of its frequency or that it's real, so the displacements are unsettled and may be far off, and the sums at 50 to 200 K are less sure than the rest.", "The forces are those of its calculated antiferromagnetic order at 0 K."]}, "run_times": {"this_property": ["r²SCAN+U single point (14 atoms, 72 k-points, spin-polarised): 44 s on 4 vCPUs (Intel Xeon).", "r²SCAN+U single point, 107 runs (spin-polarised): from 9 s (14 atoms, 72 k-points) to 45 s (28 atoms, 36 k-points) on 16 vCPUs, summing to 41 min.", "PBEsol+U single point (14 atoms, 60 k-points, spin-polarised): 18 s on 4 vCPUs (Intel Xeon).", "PBEsol+U single point (14 atoms, 245 k-points, spin-polarised): 20 s on 16 vCPUs (Intel Xeon).", "PBEsol+U relaxation (14 atoms, 60 k-points, spin-polarised, 7 steps): 14 s on 16 vCPUs (Intel Xeon).", "PBEsol+U single point with band energies, 2 runs (14 atoms, 245 k-points, spin-polarised): 14 s (bands at 20 k-points) and 25 s (bands at 106 k-points) on 16 vCPUs (Intel Xeon).", "PBEsol+U DFPT permittivity and Born charges with their ground state (14 atoms, 60 k-points, further k-points of its own for the field's response, spin-polarised): 21 s on 16 vCPUs (Intel Xeon).", "phonopy, phonon spectrum and thermal properties from given force constants (14 atoms): 4 s on 4 vCPUs (AMD EPYC).", "phonopy, phonon density of states from given force constants (14 atoms): 3 s on 4 vCPUs (AMD EPYC).", "phonopy, phonon dispersion from given force constants (14 atoms): 1 s on 4 vCPUs (AMD EPYC).", "Together these used 11 vCPU-hours."]}}